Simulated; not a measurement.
{"formula": "MgSnP2", "space_group": "I-42d", "property": "point defect", "of": {"defect": "O on P's site"}, "method": {"name": "r²SCAN supercell at one k-point, searched from several starting structures in PBEsol, corrected for its size, and set against HSE06's band edges", "program": "VASP 6.6.1, with our DFT code for the band edges and the permittivity, and pydefect 0.10.1 for the correction", "known_error": "Twenty donors' levels were 0.15 eV from measured ones on average, but the seven deeper than 0.1 eV were 0.4 off and the worst 1.4; formation energies were 0.5 eV off for Schottky and Frenkel pairs, nearly all in halides, and a like calculation of neutral oxygen vacancies was 0.8 eV off."}, "notes": ["Charges from +1 to −1 were calculated, in a supercell of 48 atoms whose images lie 11.0 Å apart. There, at one mean-value k-point, away from Γ, VASP relaxed eleven defect structures with PBEsol, and then, with r²SCAN, the best at each charge that the defect held. A relaxation stops, often at its first step in the second functional, once it is predicted to gain under 4 meV more in the first or 8 meV in the second, and that gain is counted. One that runs out of steps may have up to 50 meV left. The size correction (after Kumagai and Oba) uses a static permittivity of 10.4 to 11.1 by axis.", "O₂ is taken as no richer than at 1000 K and 1 bar, and all else is at 0 K.", "Only the nearest neighbours are listed, so longer bonds may be left out.", "The remaining notes are on the crystal's structure and ground state.", "The gap in r²SCAN is typically 20 to 30% too narrow, by our tests."], "values": {"host_band_gap_eV": 2.09, "stable_charges": [1, 0, -1], "transition_levels": [{"charges": "+1/0", "above_valence_band_eV": 0.71, "below_conduction_band_eV": 1.39}, {"charges": "0/-1", "above_valence_band_eV": 1.22, "below_conduction_band_eV": 0.87}], "formation_energy_with_fermi_level_at_valence_band_top_eV": {"+1": 2.0, "0": 2.7, "-1": 3.92}, "formation_energy_with_fermi_level_in_mid_gap_eV": 2.7, "growth_for_these_energies": {"favours_the_defect": "most", "chemical_potentials_from_elements_at_0_K_eV": {"O": -4.62, "P": -0.17}, "in_equilibrium_with": ["elemental Sn", "solid MgP₄ from the Materials Project", "solid MgO from the Materials Project"]}, "unpaired_electrons": {"+1": 0, "0": 1, "-1": 0}, "capture_of_a_carrier": {"charge_before": -1, "captures": "hole", "zero_phonon_line_eV": 1.22, "relaxation_energy_eV": 0.38, "mean_phonon_energy_meV": 28, "huang_rhys_factor": 13.5, "classical_barrier_to_nonradiative_capture_eV": 0.47, "emission_peak_if_radiative_eV": 0.84, "emission_width_at_300_K_eV": 0.34}}, "structure": {"cell": {"a": 5.901, "c": 11.496}, "sites": [["Mg", "4a", 0, 0, 0], ["Sn", "4b", 0, 0, 0.5], ["P", "8d", 0.2537, 0.25, 0.125]], "relaxed_in": "r²SCAN", "starting_structure": "a calculated one from the Materials Project"}, "ground_state": {"method": "r²SCAN", "program": "our DFT code", "energy_above_hull_meV_per_atom": 0, "magnetic_order": "none"}, "notes_on_the_results": {"notes": ["Aligned by the mean electrostatic potential, HSE06's valence-band top lies 0.27 eV below r²SCAN's, and its conduction-band bottom 0.06 eV above r²SCAN's, whose gap is 1.76 eV with the supercell's settings. These values leave out spin–orbit coupling, which hardly changes the ground state's gap. Unless it is said below, a deep level stays put while those edges move, so its depth changes by that edge's shift.", "At a charge of +1, it has 2 Mg at 2.18 Å and 2 Sn at 2.31 to 2.34 Å, where P had 2 Sn at 2.52 Å and 2 Mg at 2.55 Å. At a charge of 0, with one unpaired electron and 45% of the atoms' spin on one Sn, it has 2 Mg at 2.02 Å and 1 Sn at 2.08 Å, where P had 2 Sn at 2.52 Å and 2 Mg at 2.55 Å (of which 1 Sn is now 3.19 Å away), and lies 0.6 Å off the site. At a charge of −1, it has 2 Mg at 2.00 Å and 1 Sn at 2.05 Å, where P had 2 Sn at 2.52 Å and 2 Mg at 2.55 Å (of which 1 Sn is now 3.20 Å away), and lies 0.9 Å off the site.", "At a charge of −1 the defect can capture a hole from the valence-band top, which frees 1.22 eV. The atoms then move, by 3.6 amu^½ Å in mass-weighted distance, and give 0.38 eV to phonons, so the emission peaks at 0.84 eV. Of that relaxation, 0.05 eV is the correction for the cell's size, mostly for the ions' polarisation beyond it. The motion and its forces are only those within the cell. By the forces that set off that motion, the phonons' mean energy is 28 meV, and so the Huang–Rhys factor is 13. That makes the band 0.24 eV wide at half its height in the cold, and 0.34 eV at 300 K. The two states' parabolas cross 0.47 eV up, which is the classical barrier to capture without light. Any error in HSE06's gap passes into these energies. Stiff modes rule the phonons' mean energy, so the Huang–Rhys factor is a lower bound. In our tests in GaN, this method's emission peaks were 0.15 to 0.9 eV too low."]}, "run_times": {"this_property": ["Our DFT code, r²SCAN single point (8 atoms, 75 k-points): 9 s on 4 vCPUs (Intel Xeon Platinum 8488C).", "Our DFT code, HSE06 single point with band energies (8 atoms, 75 k-points, bands at 3 k-points): 26 s on 16 vCPUs (AMD EPYC).", "Our DFT code, r²SCAN single point with band energies (8 atoms, 5×5×5 k-mesh, bands at 4 k-points): 4 s on 4 vCPUs (AMD EPYC 9R45).", "Our DFT code, r²SCAN DFPT Γ-point phonons, permittivity and Born charges with their ground state (8 atoms, 75 k-points, 7×7×7 k-mesh for the density and further k-points of its own for the field's response): 73 s on 4 vCPUs (Intel Xeon 6975P-C).", "pydefect, finite-size charge corrections, 11 runs: 2 to 3 s each on 4 vCPUs, summing to 23 s.", "Its runs, timed or not, include those on the perfect crystal, and any on an element, but not those behind its hull of competing phases."]}}